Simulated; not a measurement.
{"series": "Gases in hydrogenated amorphous silicon nitride (SiN:H) with 20% H", "what_changes": "the gas", "about": "These values are gathered from the members' own records, and the series may have further members that aren't given here. A pair of members is compared in the methods that have both. The methods disagree on it if two put it in opposite orders, each by more than any stated margin, and it's otherwise too close to tell if one is within that margin. Signs are counted likewise. A percentage is null where the mean size is within the margin. Agreement between methods doesn't show that they're right.", "quantities": [{"quantity": "the energy of solution at the lowest site, above the free gas, in eV", "methods_and_checks": ["Plane-wave PAW DFT in VASP 6.6.1, at Γ, as medians over up to five periodic amorphous cells of about 100 to 150 atoms, each with one whole, neutral molecule or atom of the gas. The cells were quenched by a learned potential, or built by bond switching with an assumed chemistry, and then relaxed by DFT. A learned potential proposed the sites and paths, with N₂ standing in for O₂ and NO, and r²SCAN+rVV10 converged those that decide. The other methods are single points at its structures, and r²SCAN alone lacks long-range dispersion. There is no zero-point or thermal term. Only the whole gas is followed. One that reacts with a film may be held more tightly, or pass through in another form, which these values leave out. r²SCAN+rVV10's medians, with zero-point energy, were compared with measurements by marks that were set beforehand. For He, Ne, H₂, O₂, Ar and N₂ in plain, melt-quenched amorphous SiO₂ they're 0.07 eV from silica glass's heats of solution on average, and five bind too strongly. That passes the mark of 0.1 eV, but is 64% of their mean size, so it shows little more than that they're small. SiO₂ of ordinary density that was built by bond switching does the same. No other member was checked."], "members": [{"member": "He", "note": "In 5 of 5 cells, r²SCAN+rVV10 gives 0.02, 0.05, 0.07, -0.04 and -0.04.", "r²SCAN+rVV10": 0.02, "rev-vdW-DF2": 0.02, "PBE0-D3(BJ)": 0.01, "r²SCAN": 0.07}, {"member": "Ne", "note": "In 5 of 5 cells, r²SCAN+rVV10 gives -0.07, -0.02, 0.01, -0.16 and -0.14.", "r²SCAN+rVV10": -0.07, "rev-vdW-DF2": 0.03, "PBE0-D3(BJ)": 0.03, "r²SCAN": 0.05}, {"member": "Ar", "note": "In 5 of 5 cells, r²SCAN+rVV10 gives 0.22, 0.42, 0.42, -0.32 and -0.30.", "r²SCAN+rVV10": 0.22, "rev-vdW-DF2": 0.3, "PBE0-D3(BJ)": 0.22, "r²SCAN": 0.48}, {"member": "Kr", "note": "In 5 of 5 cells, r²SCAN+rVV10 gives 0.46, 0.45, 0.73, -0.40 and -0.39.", "r²SCAN+rVV10": 0.45, "rev-vdW-DF2": 0.53, "PBE0-D3(BJ)": 0.37, "r²SCAN": 0.79}, {"member": "Xe", "note": "In 5 of 5 cells, r²SCAN+rVV10 gives 0.96, 0.78, 1.34, -0.49 and -0.50. Doubts: the film settled round the gas.", "r²SCAN+rVV10": 0.78, "rev-vdW-DF2": 0.84, "PBE0-D3(BJ)": 0.57, "r²SCAN": 1.24}, {"member": "H₂", "note": "In 5 of 5 cells, r²SCAN+rVV10 gives -0.07, -0.05, 0.01, -0.16 and -0.16.", "r²SCAN+rVV10": -0.07, "rev-vdW-DF2": -0.06, "PBE0-D3(BJ)": -0.12, "r²SCAN": 0.04}, {"member": "HF", "note": "In 5 of 5 cells, r²SCAN+rVV10 gives -0.79, -0.80, -0.61, -0.93 and -0.70. Doubts: the gas often reacted with the film in DFT.", "r²SCAN+rVV10": -0.79, "rev-vdW-DF2": -0.71, "PBE0-D3(BJ)": -0.69, "r²SCAN": -0.62}, {"member": "H₂O", "note": "In 5 of 5 cells, r²SCAN+rVV10 gives -0.82, -0.69, -0.43, -0.90 and -0.71. Doubts: the gas sometimes reacted with the film in the learned potential.", "r²SCAN+rVV10": -0.71, "rev-vdW-DF2": -0.65, "PBE0-D3(BJ)": -0.66, "r²SCAN": -0.5}, {"member": "NH₃", "note": "Doubts: the gas sometimes reacted with the film in the learned potential; the film settled round the gas.", "r²SCAN+rVV10": -0.82, "PBE0-D3(BJ)": -0.83}, {"member": "CH₄", "note": "In 5 of 5 cells, r²SCAN+rVV10 gives 0.29, 0.49, 0.39, -0.44 and -0.40.", "r²SCAN+rVV10": 0.29, "rev-vdW-DF2": 0.39, "PBE0-D3(BJ)": 0.2, "r²SCAN": 0.62}, {"member": "CO", "note": "In 5 of 5 cells, r²SCAN+rVV10 gives -0.04, 0.20, 0.31, -0.41 and -0.45. Doubts: the gas sometimes reacted with the film in the learned potential.", "r²SCAN+rVV10": -0.04, "rev-vdW-DF2": 0.04, "PBE0-D3(BJ)": -0.08, "r²SCAN": 0.26}, {"member": "N₂", "note": "In 5 of 5 cells, r²SCAN+rVV10 gives 0.10, 0.30, 0.43, -0.36 and -0.39. Doubts: the gas sometimes reacted with the film in the learned potential.", "PBE0-D3(BJ)": 0.08, "r²SCAN": 0.4}, {"member": "NO", "note": "In 5 of 5 cells, r²SCAN+rVV10 gives -0.17, -0.07, 0.08, -0.46 and -0.44. Doubts: a relaxation failed.", "r²SCAN+rVV10": -0.17, "rev-vdW-DF2": -0.09, "PBE0-D3(BJ)": -0.05, "r²SCAN": 0.13}, {"member": "O₂", "note": "In 5 of 5 cells, r²SCAN+rVV10 gives -0.07, 0.10, 0.15, -0.34 and -0.34.", "r²SCAN+rVV10": -0.07, "rev-vdW-DF2": 0.02, "PBE0-D3(BJ)": 0.07, "r²SCAN": 0.21}, {"member": "CO₂", "note": "In 5 of 5 cells, r²SCAN+rVV10 gives -0.24, 0.30, 0.37, -0.66 and -0.65. Doubts: the gas often reacted with the film in the learned potential.", "r²SCAN+rVV10": -0.24, "rev-vdW-DF2": -0.06, "PBE0-D3(BJ)": -0.18, "r²SCAN": 0.17}]}, {"quantity": "the barrier to permeation, which is the highest energy on the lowest endless path minus the free gas's, in eV", "methods_and_checks": ["Plane-wave PAW DFT in VASP 6.6.1, at Γ, as medians over up to five periodic amorphous cells of about 100 to 150 atoms, each with one whole, neutral molecule or atom of the gas. The cells were quenched by a learned potential, or built by bond switching with an assumed chemistry, and then relaxed by DFT. A learned potential proposed the sites and paths, with N₂ standing in for O₂ and NO, and r²SCAN+rVV10 converged those that decide. The other methods are single points at its structures, and r²SCAN alone lacks long-range dispersion. There is no zero-point or thermal term. Only the whole gas is followed. One that reacts with a film may be held more tightly, or pass through in another form, which these values leave out. r²SCAN+rVV10's medians, with zero-point energy, were compared with measurements by marks that were set beforehand. Plain, melt-quenched amorphous SiO₂ passes, against silica glass. For He, Ne, H₂, O₂, Ar and N₂ the barriers to diffusion are off by 0.11 eV (14%) on average, and the permeabilities, at 200 to 1,000 °C, by a factor of 5. With Kr too, the permeabilities' activation energies are off by 0.16 eV (19%). Ar's barriers are too high, and O₂'s and N₂'s too low. SiO₂ of ordinary density that was built by bond switching is too open: its permeabilities are about 30 times too high, and their activation energies just miss their mark of 25%. A looser set of four barriers to diffusion, whose real films may differ from these cells, is off by 44%, and misses its mark of 35%. He's in amorphous ZrSiO₄ is within 1%, and water's is too low by under 10% in SiO₂ and by about a quarter in porous SiCOH, but H₂'s in hydrogenated carbon is six times too high. Against membranes that probably have pores or defects, with no mark, the activation energies of He and H₂ in SiC:H are six to eight times too high, and in the most methylated SiCOH, He's is about 20% too high and CO₂'s a third of the measured one. So a deposited film may pass a gas far more easily than these cells do. No other member was checked."], "members": [{"member": "He", "r²SCAN+rVV10": 0.69, "rev-vdW-DF2": 0.72, "PBE0-D3(BJ)": 0.65, "r²SCAN": 0.74}, {"member": "Ne", "note": "Doubts: a cell's value is only a lower bound.", "PBE0-D3(BJ)": 1.24, "r²SCAN": 1.27}, {"member": "Ar", "note": "In 5 of 5 cells, r²SCAN+rVV10 gives 2.63, 5.23, 3.18, 4.06 and 1.58.", "r²SCAN+rVV10": 3.18, "rev-vdW-DF2": 3.11, "PBE0-D3(BJ)": 3.06, "r²SCAN": 3.48}, {"member": "Kr", "note": "In 5 of 5 cells, r²SCAN+rVV10 gives 3.65, 4.64, 4.23, 5.17 and 2.18.", "r²SCAN+rVV10": 4.23, "rev-vdW-DF2": 4.06, "PBE0-D3(BJ)": 3.95, "r²SCAN": 4.59}, {"member": "Xe", "note": "In 5 of 5 cells, r²SCAN+rVV10 gives 5.30, 6.35, 5.93, 6.82 and 3.21. Doubts: the film settled round the gas.", "r²SCAN+rVV10": 5.93, "rev-vdW-DF2": 5.63, "PBE0-D3(BJ)": 5.4, "r²SCAN": 6.42}, {"member": "H₂", "note": "In 5 of 5 cells, r²SCAN+rVV10 gives 0.60, 1.48, 0.92, 1.55 and 0.45.", "PBE0-D3(BJ)": 0.79, "r²SCAN": 1.02}, {"member": "HF", "note": "In 3 of 5 cells, r²SCAN+rVV10 gives 0.19, 2.19 and -0.10. Doubts: the gas often reacted with the film in DFT; the cells with no path may be the higher ones; a cell's value may be too low.", "rev-vdW-DF2": 0.33, "PBE0-D3(BJ)": 0.28, "r²SCAN": 0.35}, {"member": "H₂O", "note": "In 4 of 5 cells, r²SCAN+rVV10 gives 0.93, 1.63, 2.64 and 0.25. Doubts: the gas sometimes reacted with the film in DFT; the cells with no path may be the higher ones; in DFT the gas reacts on its path.", "rev-vdW-DF2": 1.38, "r²SCAN": 1.5}, {"member": "NH₃", "note": "In 5 of 5 cells, r²SCAN+rVV10 gives 1.74, 2.59, 1.76, 1.59 and 0.94. Doubts: the gas sometimes reacted with the film in the learned potential; a lower path may have been missed; the film settled round the gas.", "r²SCAN+rVV10": 1.74, "rev-vdW-DF2": 1.77, "PBE0-D3(BJ)": 1.57, "r²SCAN": 2.02}, {"member": "CH₄", "note": "In 5 of 5 cells, r²SCAN+rVV10 gives 3.26, 4.27, 3.77, 4.53 and 1.72.", "r²SCAN+rVV10": 3.77, "rev-vdW-DF2": 3.7, "PBE0-D3(BJ)": 3.45, "r²SCAN": 4.12}, {"member": "CO", "note": "In 5 of 5 cells, r²SCAN+rVV10 gives 1.83, 3.17, 2.59, 3.43 and 0.97. Doubts: the gas sometimes reacted with the film in the learned potential; a relaxation failed; in DFT the gas reacts on its path.", "r²SCAN+rVV10": 2.59, "rev-vdW-DF2": 2.52, "PBE0-D3(BJ)": 2.55, "r²SCAN": 2.93}, {"member": "N₂", "note": "Doubts: the gas sometimes reacted with the film in the learned potential.", "r²SCAN+rVV10": 2.88, "rev-vdW-DF2": 2.79, "PBE0-D3(BJ)": 2.83, "r²SCAN": 3.22}, {"member": "NO", "note": "Doubts: the gas sometimes reacted with the film in DFT; the gas is partly an ion; in DFT the gas reacts on its path; spin has passed to the film; a relaxation failed.", "r²SCAN+rVV10": 1.83, "rev-vdW-DF2": 1.79, "PBE0-D3(BJ)": 1.98, "r²SCAN": 2.15}, {"member": "O₂", "note": "In 4 of 5 cells, r²SCAN+rVV10 gives 1.54, 3.90, 2.17 and 0.73. Doubts: the gas sometimes reacted with the film in DFT; the cells with no path may be the higher ones; the gas is partly an ion; spin has passed to the film.", "r²SCAN+rVV10": 1.85, "rev-vdW-DF2": 1.82, "PBE0-D3(BJ)": 2.07, "r²SCAN": 2.15}]}, {"quantity": "the barrier to diffusion, which is the highest energy on the lowest endless path minus the lowest site's, in eV", "methods_and_checks": ["Plane-wave PAW DFT in VASP 6.6.1, at Γ, as medians over up to five periodic amorphous cells of about 100 to 150 atoms, each with one whole, neutral molecule or atom of the gas. The cells were quenched by a learned potential, or built by bond switching with an assumed chemistry, and then relaxed by DFT. A learned potential proposed the sites and paths, with N₂ standing in for O₂ and NO, and r²SCAN+rVV10 converged those that decide. The other methods are single points at its structures, and r²SCAN alone lacks long-range dispersion. There is no zero-point or thermal term. Only the whole gas is followed. One that reacts with a film may be held more tightly, or pass through in another form, which these values leave out. r²SCAN+rVV10's medians, with zero-point energy, were compared with measurements by marks that were set beforehand. Plain, melt-quenched amorphous SiO₂ passes, against silica glass. For He, Ne, H₂, O₂, Ar and N₂ the barriers to diffusion are off by 0.11 eV (14%) on average, and the permeabilities, at 200 to 1,000 °C, by a factor of 5. With Kr too, the permeabilities' activation energies are off by 0.16 eV (19%). Ar's barriers are too high, and O₂'s and N₂'s too low. SiO₂ of ordinary density that was built by bond switching is too open: its permeabilities are about 30 times too high, and their activation energies just miss their mark of 25%. A looser set of four barriers to diffusion, whose real films may differ from these cells, is off by 44%, and misses its mark of 35%. He's in amorphous ZrSiO₄ is within 1%, and water's is too low by under 10% in SiO₂ and by about a quarter in porous SiCOH, but H₂'s in hydrogenated carbon is six times too high. Against membranes that probably have pores or defects, with no mark, the activation energies of He and H₂ in SiC:H are six to eight times too high, and in the most methylated SiCOH, He's is about 20% too high and CO₂'s a third of the measured one. So a deposited film may pass a gas far more easily than these cells do. No other member was checked."], "members": [{"member": "He", "r²SCAN+rVV10": 0.63, "rev-vdW-DF2": 0.64, "PBE0-D3(BJ)": 0.61, "r²SCAN": 0.63}, {"member": "Ne", "note": "Doubts: a cell's value is only a lower bound.", "rev-vdW-DF2": 1.16}, {"member": "Ar", "note": "In 5 of 5 cells, r²SCAN+rVV10 gives 2.42, 4.81, 2.76, 4.37 and 1.89.", "r²SCAN+rVV10": 2.76, "rev-vdW-DF2": 2.58, "PBE0-D3(BJ)": 2.67, "r²SCAN": 2.8}, {"member": "Kr", "note": "In 5 of 5 cells, r²SCAN+rVV10 gives 3.19, 4.19, 3.50, 5.56 and 2.57.", "r²SCAN+rVV10": 3.5, "rev-vdW-DF2": 3.23, "PBE0-D3(BJ)": 3.35, "r²SCAN": 3.53}, {"member": "Xe", "note": "In 5 of 5 cells, r²SCAN+rVV10 gives 4.34, 5.58, 4.58, 7.31 and 3.71. Doubts: the film settled round the gas.", "r²SCAN+rVV10": 4.58, "rev-vdW-DF2": 4.2, "PBE0-D3(BJ)": 4.37, "r²SCAN": 4.62}, {"member": "H₂", "note": "In 5 of 5 cells, r²SCAN+rVV10 gives 0.67, 1.53, 0.90, 1.71 and 0.61.", "PBE0-D3(BJ)": 0.84}, {"member": "HF", "note": "In 3 of 5 cells, r²SCAN+rVV10 gives 0.98, 3.12 and 0.60. Doubts: the gas often reacted with the film in DFT; the cells with no path may be the higher ones; a cell's value may be too low.", "rev-vdW-DF2": 1.04}, {"member": "H₂O", "note": "In 4 of 5 cells, r²SCAN+rVV10 gives 1.75, 2.32, 3.54 and 0.97. Doubts: the gas sometimes reacted with the film in DFT; the cells with no path may be the higher ones; in DFT the gas reacts on its path.", "r²SCAN+rVV10": 2.03, "rev-vdW-DF2": 2.02, "PBE0-D3(BJ)": 1.99, "r²SCAN": 2.03}, {"member": "NH₃", "note": "In 5 of 5 cells, r²SCAN+rVV10 gives 2.92, 3.21, 2.58, 2.41 and 1.71. Doubts: the gas sometimes reacted with the film in the learned potential; a lower path may have been missed; the film settled round the gas.", "r²SCAN+rVV10": 2.58, "rev-vdW-DF2": 2.49, "PBE0-D3(BJ)": 2.58, "r²SCAN": 2.58}, {"member": "CH₄", "note": "In 5 of 5 cells, r²SCAN+rVV10 gives 2.97, 3.79, 3.38, 4.97 and 2.12.", "r²SCAN+rVV10": 3.38, "rev-vdW-DF2": 3.17, "PBE0-D3(BJ)": 3.18, "r²SCAN": 3.4}, {"member": "CO", "note": "In 5 of 5 cells, r²SCAN+rVV10 gives 1.88, 2.97, 2.27, 3.84 and 1.42. Doubts: the gas sometimes reacted with the film in the learned potential; a relaxation failed; in DFT the gas reacts on its path.", "r²SCAN+rVV10": 2.27, "rev-vdW-DF2": 2.1, "PBE0-D3(BJ)": 2.31, "r²SCAN": 2.32}, {"member": "N₂", "note": "In 5 of 5 cells, r²SCAN+rVV10 gives 2.00, 2.94, 2.45, 3.99 and 1.57. Doubts: the gas sometimes reacted with the film in the learned potential.", "r²SCAN+rVV10": 2.45, "rev-vdW-DF2": 2.25, "PBE0-D3(BJ)": 2.46, "r²SCAN": 2.49}, {"member": "NO", "note": "In 5 of 5 cells, r²SCAN+rVV10 gives 1.46, 3.91, 1.75, 3.03 and 0.96. Doubts: the gas sometimes reacted with the film in DFT; the gas is partly an ion; in DFT the gas reacts on its path; spin has passed to the film; a relaxation failed.", "r²SCAN+rVV10": 1.75, "rev-vdW-DF2": 1.65, "PBE0-D3(BJ)": 1.69, "r²SCAN": 1.76}, {"member": "O₂", "note": "Doubts: the gas sometimes reacted with the film in DFT; the cells with no path may be the higher ones; the gas is partly an ion; spin has passed to the film.", "r²SCAN+rVV10": 1.81, "rev-vdW-DF2": 1.68, "PBE0-D3(BJ)": 1.9, "r²SCAN": 1.84}]}]}